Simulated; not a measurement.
{"formula": "YbClF", "space_group": "P4/nmm", "property": "lattice thermal conductivity", "of": {"temperature_K": 300}, "method": {"name": "the phonons' Boltzmann equation with three-phonon, four-phonon and isotope scattering, and wave-like tunnelling between branches, on forces from r²SCAN", "program": "The DFT code, phono3py 4.13 and FourPhonon 1.3, with our own scripts for the force constants", "known_error": "In our test of r²SCAN near 300 K on 44 crystals that are bonded in three dimensions, it lay typically 13% above single crystals' measured values and 50% above polycrystals', and one in ten was off by a factor of 2."}, "notes": ["The crystal is taken as perfectly ordered, and any mixing of its elements on one kind of site, as in a solid solution, would usually lower the conductivity, and greatly if their masses differ widely.", "The conductivity is a mean over directions, for the perfect lattice as it is at 0 K, whether or not that survives to this temperature.", "The force constants were fitted to the forces in 108 randomly displaced supercells, with Born charges found by perturbation theory with r²SCAN.", "The strongest bonds set the cubic forces' share, which says little of a loosely held atom.", "The carriers' medians are weighted by the heat that each mode carries, and that of the free path needn't be the product of the other two. These medians follow whichever modes still carry the heat, so more scattering can raise them.", "The carriers' speed along a direction is only its part that way, and the figures that name no direction are of the mean.", "Branches are counted from the lowest at each wavevector.", "The phonons' mesh has 2,025 wavevectors, and a listed mode's share of the heat is that of all its equivalent wavevectors together. The modes nearest Γ also stand for the longer waves that the mesh misses, so their shares, and those of the lowest frequencies, depend on the mesh.", "Tunnelling between branches is in the conductivity, and is left out of the shares of the heat and of the medians.", "Wavevectors q are in the reciprocal axes of the conventional cell.", "The values leave out spin–orbit coupling.", "The remaining notes are on the crystal's structure and ground state.", "r²SCAN binds trivalent Yb too weakly, by about 0.6 eV for each Yb atom beyond its usual error, and divalent YbCl₂ by 0.4, in our tests against measurement.", "r²SCAN puts ytterbium's filled 4f states too high, so the real gap may be much wider than r²SCAN's.", "With spin–orbit coupling a gap in r²SCAN is usually too narrow, so it needn't be nearer the real one than the gap without."], "structure": {"origin_choice": 2, "cell": {"a": 3.883, "c": 6.83}, "sites": [["Yb", "2c", 0.25, 0.25, 0.2045], ["Cl", "2c", 0.25, 0.25, 0.6445], ["F", "2a", 0.75, 0.25, 0]], "relaxed_in": "r²SCAN", "starting_structure": "a calculated one from the Materials Project"}, "values": {"conductivity_W_per_m_K": 2.8, "conductivity_by_axis_W_per_m_K": {"a": 3.5, "b": 3.5, "c": 1.5}, "isotopically_pure_conductivity_W_per_m_K": 2.8, "conductivity_in_100_nm_grains_W_per_m_K": 2.1, "conductivity_by_axis_within_one_100_nm_grain_W_per_m_K": {"a": 2.7, "b": 2.7, "c": 1.1}, "frequency_below_which_heat_is_carried_in_100_nm_grains_cm-1": {"50%": 65, "90%": 276}, "percent_of_heat_by_the_lowest_three_branches_in_100_nm_grains": 59, "lattice_thermal_diffusivity_mm2_per_s": 1.3, "isochoric_heat_capacity_MJ_per_m3_K": 2.24, "heat_carriers": {"median_free_path_nm": 12, "median_speed_km_per_s": 2.0, "median_lifetime_ps": 6.7, "percent_of_heat_capacity_that_carries_half_the_heat": 1.9}, "heat_carriers_along_the_best_direction": {"median_speed_km_per_s": 1.6, "median_lifetime_ps": 5.4, "percent_of_heat_capacity_that_carries_half_the_heat": 1.6}, "heat_carriers_along_the_worst_direction": {"median_speed_km_per_s": 1.5, "median_lifetime_ps": 12, "percent_of_heat_capacity_that_carries_half_the_heat": 0.3}, "frequency_below_which_heat_is_carried_cm-1": {"50%": 48, "90%": 259}, "percent_of_heat_by_frequency_cm-1": {"0 to 50": 51, "50 to 100": 24, "100 to 150": 6, "150 to 200": 4, "200 to 250": 4, "250 to 300": 7, "over 300": 4}, "percent_of_heat_by_branch": {"1": 22, "2": 19, "3": 27, "4": 4, "5": 5, "6": 1, "7 to 18": 21}, "modes_that_carry_the_most_heat": [{"branch": 3, "at": "q = (1/15, 0, 0)", "equivalent_wavevectors": 4, "frequency_cm-1": 22, "speed_km_per_s": 3.7, "lifetime_ps": 100, "percent_of_heat": 8.0}, {"branch": 3, "at": "q = (1/15, 0, 1/9)", "equivalent_wavevectors": 8, "frequency_cm-1": 30, "speed_km_per_s": 3.6, "lifetime_ps": 23, "percent_of_heat": 2.8}, {"branch": 1, "at": "q = (1/15, 0, 1/9)", "equivalent_wavevectors": 8, "frequency_cm-1": 14, "speed_km_per_s": 1.7, "lifetime_ps": 72, "percent_of_heat": 2.0}, {"branch": 1, "at": "q = (1/15, 0, 0)", "equivalent_wavevectors": 4, "frequency_cm-1": 13, "speed_km_per_s": 2.2, "lifetime_ps": 66, "percent_of_heat": 1.9}, {"branch": 1, "at": "q = (1/15, 1/15, 0)", "equivalent_wavevectors": 4, "frequency_cm-1": 17, "speed_km_per_s": 2.1, "lifetime_ps": 81, "percent_of_heat": 1.7}, {"branch": 2, "at": "q = (1/15, 1/15, 1/9)", "equivalent_wavevectors": 8, "frequency_cm-1": 21, "speed_km_per_s": 2.1, "lifetime_ps": 40, "percent_of_heat": 1.5}, {"branch": 2, "at": "q = (1/15, 0, 0)", "equivalent_wavevectors": 4, "frequency_cm-1": 13, "speed_km_per_s": 2.3, "lifetime_ps": 45, "percent_of_heat": 1.3}, {"branch": 3, "at": "q = (0, 0, 1/9)", "equivalent_wavevectors": 2, "frequency_cm-1": 18, "speed_km_per_s": 3.2, "lifetime_ps": 46, "percent_of_heat": 1.2}], "heat_capacity_weighted_anharmonic_linewidth_percent_of_frequency": 3.4, "cubic_forces_at_classical_thermal_displacements_percent_of_harmonic": 18, "four_phonon_percent_of_heat_carrying_phonons_scattering": 8, "tunnelling_percent_of_conductivity": 4}, "ground_state": {"method": "r²SCAN", "program": "dft", "energy_above_hull_meV_per_atom": 0, "magnetic_order": "none"}, "notes_on_the_results": {"notes": ["The conductivity would be 8% higher without four-phonon scattering, and 1% lower in the relaxation-time approximation.", "Our own correction for the longest sound waves, which phono3py's mesh samples poorly, gives 10% of the conductivity.", "The grains' walls are taken to scatter every phonon. The conductivity in grains includes 0.12 W/(m K) of tunnelling, which was calculated again with the walls' scattering added to the modes' widths. The values by axis within one grain include tunnelling.", "Tunnelling isn't calculated again for the mean values without four-phonon scattering and with one isotope of each element, but is held at 0.12 W/(m K).", "By the fitted force constants, the lowest optical mode at Γ is 78 cm⁻¹, moving the atoms mostly perpendicular to c, with 97% of its kinetic energy on Yb; and the lowest mode of the waves that double the cell, at Z, is 41 cm⁻¹, moving the atoms mostly perpendicular to c, with 88% of its kinetic energy on Yb. A mode can be low because its atoms are heavy, so these shares needn't show which atom is held most loosely.", "A separate calculation of its harmonic spectrum, by frozen waves, found no imaginary mode at its own wavevectors."]}, "run_times": {"this_property": ["Drawing of randomly displaced supercells: 1 s on 4 vCPUs (AMD EPYC).", "r²SCAN single point, 104 runs: from 9 s (18 atoms, 18 k-points) to 40 s (30 atoms, 15 k-points) on 4 vCPUs (AMD EPYC), summing to 42 min.", "r²SCAN single point, 8 runs: from 12 s (18 atoms, 60 k-points) to 18 s (30 atoms, 3×3×3 k-mesh) on 16 vCPUs (AMD EPYC), summing to 1.9 min.", "r²SCAN DFPT permittivity and Born charges with their ground state (6 atoms, 192 k-points, 384-point k-mesh for the field's response in a reduced basis, 864-point k-mesh for the sum of the electric susceptibility): 2.2 min on 4 vCPUs (AMD EPYC).", "phono3py and FourPhonon, phonon Boltzmann transport with three-phonon scattering and randomly sampled four-phonon processes, after a fit of force constants to given forces (6 atoms, 2,025 three-phonon q-points): 3.9 min on 16 vCPUs (AMD EPYC).", "Together these used 4.5 vCPU-hours."]}}